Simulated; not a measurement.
{"formula": "Ta3TeI4Br3", "space_group": "P3m1", "property": "relaxed structure and formation energy", "method": {"name": "r²SCAN+rVV10", "program": "our DFT code", "known_error": "On layered crystals in our tests, it missed measured formation enthalpies by 0.08 eV per atom and volumes by 1.9% on average. Its competing phases and elements may have used any of our builds. Put on one zero, their energies agreed within 0.13 meV per atom in nine of ten, but about one magnetic run in fifty ended in another state."}, "notes": ["A learned potential took the relaxation's first steps, and DFT finished it. No distortion of lower symmetry was looked for, except any that an order of spins or orbitals brings, so the crystal may be unstable against one.", "The values with spin–orbit coupling rest on a further run, with no atom moved. All the others leave it out. In our tests on six compounds, our DFT code and VASP differed by 0.01 eV per atom on average in the coupling's effect on the formation energy.", "The hull is built from a list of measured and predicted phases of these elements, in the same method. Most of those were relaxed by a learned potential and then loosely by DFT, which in a few left the potential's cell as it was.", "In our tests the cohesive energies of 22 transition metals missed by 0.4 eV per atom on average, and a compound carries its elements' errors in proportion.", "A label such as I1 counts that element's sites, in the structure's order.", "The formation energy is relative to bcc Ta, trigonal Te, solid I₂ and solid Br₂.", "Our list of phases has no other structure of this formula, so none was compared."], "caution": "Some of these results are doubtful; see the notes after them.", "values": {"formation_energy_eV_per_atom": -0.74, "energy_above_hull_meV_per_atom": 0, "cohesive_energy_eV_per_atom": 4.17, "band_gap_eV": 0.9, "gap_is_direct": true, "least_direct_gap_eV": 0.9, "density_g_per_cm3": 7.12, "volume_Å3_per_atom": 30.07, "magnetic_order": "none", "formation_energy_with_spin_orbit_eV_per_atom": -0.727, "band_gap_with_spin_orbit_eV": 0.86, "least_direct_gap_with_spin_orbit_eV": 0.86, "dimensions_of_bonding": 2, "is_polar": true, "nearest_neighbours_Å": {"Ta–Br": 2.57, "Ta–Te": 2.7, "Ta–I": 2.88}, "neighbours": {"Ta": "2 Br at 2.57 Å, 1 Te at 2.70 Å, 3 I (2 at 2.88 and 1 at 3.05 Å) and 2 Ta at 2.92 Å [TaBr₂TeI₃ octahedron, angles 79 to 111°]", "Te": "3 Ta at 2.70 Å", "I1": "3 Ta at 3.05 Å", "I2": "2 Ta at 2.88 Å (105° apart)", "Br": "2 Ta at 2.57 Å (69° apart)"}, "lowest_mixture_of_other_formulas": [{"formula": "Ta3TeI7", "space_group": "P6_3mc", "share_of_atoms": 0.571, "formation_energy_eV_per_atom": -0.554, "structure_is_from": "the Materials Project"}, {"formula": "Ta3TeBr7", "space_group": "P6_3mc", "share_of_atoms": 0.429, "formation_energy_eV_per_atom": -0.969, "structure_is_by_analogy": true}], "energy_above_that_mixture_meV_per_atom": -8}, "structure": {"cell": {"a": 7.482, "c": 6.822}, "sites": [["Ta", "3d", 0.1301, 0.8699, 0], ["Te", "1a", 0, 0, 0.3099], ["I", "1b", "1/3", "2/3", 0.7748], ["I", "3d", 0.502, 0.498, 0.2242], ["Br", "3d", 0.8356, 0.1644, 0.7551]], "relaxed_in": "r²SCAN+rVV10", "before_relaxation": {"source": "a calculated one, made by putting other elements into a structure from the Materials Project or the Crystallography Open Database and relaxing it with the learned potential PET-OMat", "space_group": "P3m1", "cell": {"a": 7.574, "c": 7.318}, "sites": [["Ta", "3d", 0.1298, 0.8702, 0], ["Te", "1a", 0, 0, 0.2917], ["I", "1b", "1/3", "2/3", 0.7925], ["I", "3d", 0.5017, 0.4983, 0.2058], ["Br", "3d", 0.8377, 0.1623, 0.7681]]}}, "notes_on_the_results": {"notes": ["Through its 1 Te, 3 I and 2 Br, Ta shares edges with 4 Ta.", "The strongest bonds, judged by their lengths, form layers, and the shortest contact between those is Te–Br at 3.71 Å.", "No lower state came from starting with parallel or opposed spins.", "The band gap is direct, at M. The valence bands are as high at a point near k = (0.38, 0, 0.04), to within 0.01 eV. The conduction bands are as low at Γ, to within 0.01 eV. Here k is in the reciprocal axes of the conventional cell.", "At its size, the gap in r²SCAN+rVV10 is typically 20 to 40% too narrow, by our tests, and can be under half the real one."]}, "run_times": {"relaxation_and_ground_state": ["Our DFT code, r²SCAN+rVV10 single point, 5 runs (11 atoms): from 11 s (144 k-points) to 36 s (48 k-points, spin-polarised, light settings) on 4 vCPUs (Intel Xeon), summing to 1.8 min.", "Our DFT code, r²SCAN+rVV10 relaxation, 3 runs (11 atoms): from 20 s (80 k-points, 2 steps) to 35 s (150 k-points, 2 steps) on 4 vCPUs, summing to 79 s.", "Our DFT code, r²SCAN+rVV10 single point with band energies, 2 runs (11 atoms, 5×5×5 k-mesh): 13 s (bands at 28 k-points) and 24 s (bands at 79 k-points) on 16 vCPUs (Intel Xeon).", "Our DFT code, r²SCAN+rVV10+SOC single point with band energies (11 atoms, 48 k-points, bands at 10 k-points): 26 s on 16 vCPUs (Intel Xeon).", "Together these used 29 vCPU-minutes."]}}